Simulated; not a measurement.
{"formula": "Ag6MnF12", "space_group": "R-3", "property": "magnetic moments under pressure", "method": {"name": "r²SCAN+U (U = 1.7 eV on Mn), from cells of slightly less and more volume with the shape and atoms relaxed, at 0 K", "program": "dft", "known_error": "In our tests of r²SCAN on three strongly magnetic metals, the net moment's fall with pressure was within 12% of the measured one in two of them, but three times too small in YFe₂, and in 29 crystals whose d ln m/d ln V was 1 or more, another meta-GGA found no magnetic order in half, and typically differed by a factor of two in the rest."}, "notes": ["The remaining notes are on the crystal's structure and ground state.", "r²SCAN+U can choose the wrong magnetic order, or give one to a crystal that really has none."], "caution": "The crystal's structure or ground state is in some doubt; see the notes after the results.", "structure": {"cell": {"a": 10.016, "c": 9.534}, "sites": [["Ag", "18f", 0.0436, 0.2476, 0.6531], ["Mn", "3a", 0, 0, 0], ["F", "18f", 0.0224, 0.2342, 0.4001], ["F", "18f", 0.0562, 0.1707, 0.8917]], "relaxed_in": "r²SCAN+U (U = 1.7 eV on Mn)", "starting_structure": "a calculated one from the Alexandria database"}, "values": {"log_moment_slope_with_log_volume": -0.28, "hydrostatic_bulk_modulus_GPa": 63.5}, "ground_state": {"method": "r²SCAN+U", "program": "dft", "energy_above_hull_meV_per_atom": 7, "magnetic_order": "ferromagnetic"}, "notes_on_the_results": {"notes": ["With 2% less and more volume (steps of 0.02 in ln V), and the shape and atoms relaxed, in the same magnetic order, the pressure changes by +1.34 and −1.20 GPa, which is a bulk modulus of 63.5 GPa. Each 1% of volume changes a by 0.35% and c by 0.30%.", "The integral of the spin density's size, which is 0.29 μB per atom, changes by +0.59% when squeezed and by −0.53% when stretched, so d ln m/d ln V is −0.28. The net moment doesn't change.", "The remaining notes are on the crystal's structure and ground state.", "The ground state's Fermi level lies about 0.3 eV below a gap of about 0.9 eV, with 2 holes between them for every 19 atoms.", "The crystal comes out as a metal with its U, which suits insulators: a U favours moments, and an order of charges or orbitals that would open a gap can be missed."]}, "run_times": {"this_property": ["r²SCAN+U relaxation in a fixed cell, 5 runs (19 atoms, 325 k-points, spin-polarised): from 47 s (3 steps) to 94 s (4 steps) on 16 vCPUs (AMD EPYC), summing to 6.0 min."]}}